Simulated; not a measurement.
{"formula": "LiCaMoO4Cl", "space_group": "P2_1/m", "property": "Bader charges", "method": {"name": "r²SCAN, with Bader's analysis of the density", "program": "our DFT code", "known_error": "In our tests on over 100 crystals, our DFT code's and VASP's mean charges of an element differed by 0.01 e in the median, and by about 0.3 e at most, in perchlorates, where our DFT code's match a calculation with all the electrons."}, "notes": ["Sites are numbered by element in the order of the structure's list, and are given only where an element's atoms differ by 0.05 e or more.", "A Bader charge is not an oxidation state: in a salt it's usually smaller, and in an alloy it also counts how the atoms share the space.", "Our own script averages the atoms' charges, and gives any maximum of the density on a bond between two like atoms of a non-metal or metalloid to those atoms.", "The remaining notes are on the crystal's structure and ground state.", "In a wide-gap oxide of Ti, V, Nb, Ta, Mo or W, the gap in r²SCAN is typically 0 to 15% below the measured edge of absorption, by our tests."], "values": {"mean_charges_e": {"Li": 0.92, "Ca": 1.63, "Mo": 2.74, "O": -1.12, "Cl": -0.83}, "charges_of_unlike_sites_e": {"O1": -1.13, "O2": -1.07, "O3": -1.14}, "mean_basin_volumes_Å3": {"Li": 3.5, "Ca": 12.5, "Mo": 11.1, "O": 18.8, "Cl": 33.4}}, "structure": {"cell": {"a": 5.3, "b": 7.322, "c": 7.464, "beta": 91.82}, "sites": [["Li", "2a", 0, 0, 0], ["Ca", "2e", 0.3267, 0.25, 0.2679], ["Mo", "2e", 0.5201, 0.25, 0.7854], ["O", "2e", 0.2736, 0.25, 0.9413], ["O", "2e", 0.3832, 0.25, 0.5691], ["O", "4f", 0.2877, 0.5529, 0.1866], ["Cl", "2e", 0.8228, 0.25, 0.2134]], "relaxed_in": "r²SCAN", "starting_structure": "a calculated one from the Open Quantum Materials Database"}, "ground_state": {"method": "r²SCAN", "program": "our DFT code", "energy_above_hull_meV_per_atom": 57, "magnetic_order": "none"}, "notes_on_the_results": {"notes": ["The basins leave out 6% of the cell, where the density is under 0.001 electrons per bohr³."]}, "run_times": {"this_property": ["Our DFT code, r²SCAN single point with Bader charges (16 atoms, 128 k-points): 10 s on 16 vCPUs (Intel Xeon)."]}}